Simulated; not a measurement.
{"series": "Loss of X from YCp2X as a radical, in the gas", "what_changes": "the ligand X", "about": "These values are gathered from the members' own records, and the series may have further members that aren't given here. A pair of members is compared in the methods that have both. The methods disagree on it if two put it in opposite orders, each by more than any stated margin, and it's otherwise too close to tell if one is within that margin. Signs are counted likewise. A percentage is null where the mean size is within the margin. Agreement between methods doesn't show that they're right.", "quantities": [{"quantity": "the reaction's enthalpy at 298 K, in kJ/mol", "methods_and_checks": ["Single points, in Gaussian bases, on PBE0-D3(BJ) structures, with shared vibrational and spin–orbit terms. CCSD(T) is in a triple-zeta basis, with MP2's correction to quadruple zeta. A member may never have been made. The check that follows covers only the members that are marked as within it. On 30 measured transition metals' bond enthalpies (nearly all to F, Cl or methyl, and none of them to Zr or Hf), ωB97M-V is off by a mean of 18 kJ/mol (4.8%), and passes the marks that were set beforehand."], "members": [{"member": "YCp3 (X = Cp)", "note": "The DFT code warned of YCp2 in CCSD(T) (large singles), so that method's value is less sure.", "ωB97M-V": 410.6, "PBE0-D3(BJ)": 388.2, "r²SCAN-D4": 382.6, "ωB97M(2)": 405.1, "CCSD(T)": 407.4}, {"member": "YCp2H (X = H)", "note": "The DFT code warned of YCp2 in CCSD(T) (large singles), so that method's value is less sure.", "ωB97M-V": 321.8, "PBE0-D3(BJ)": 299.1, "r²SCAN-D4": 303.3, "ωB97M(2)": 307.2, "CCSD(T)": 315.7}, {"member": "YCp2Me (X = Me)", "note": "The DFT code warned of YCp2 in CCSD(T) (large singles), so that method's value is less sure.", "ωB97M-V": 297.3, "PBE0-D3(BJ)": 278.1, "r²SCAN-D4": 267.1, "ωB97M(2)": 284.3, "CCSD(T)": 288.3}, {"member": "YCp2Et (X = Et)", "note": "The DFT code warned of YCp2 in CCSD(T) (large singles), so that method's value is less sure.", "ωB97M-V": 285.9, "PBE0-D3(BJ)": 266.5, "r²SCAN-D4": 258.7, "ωB97M(2)": 275.3, "CCSD(T)": 280.7}, {"member": "YCp2(nPr) (X = nPr, propyl)", "note": "The DFT code warned of YCp2 in CCSD(T) (large singles), so that method's value is less sure.", "ωB97M-V": 291.1, "PBE0-D3(BJ)": 271.4, "r²SCAN-D4": 264.1, "ωB97M(2)": 281.2, "CCSD(T)": 287.0}, {"member": "YCp2(iPr) (X = iPr, isopropyl)", "note": "The DFT code warned of YCp2 in CCSD(T) (large singles), so that method's value is less sure.", "ωB97M-V": 263.2, "PBE0-D3(BJ)": 242.1, "r²SCAN-D4": 234.6, "ωB97M(2)": 254.4, "CCSD(T)": 261.7}, {"member": "YCp2(iBu) (X = iBu, isobutyl)", "note": "The DFT code warned of YCp2 in CCSD(T) (large singles), so that method's value is less sure.", "ωB97M-V": 296.2, "PBE0-D3(BJ)": 275.4, "r²SCAN-D4": 267.8, "ωB97M(2)": 286.0, "CCSD(T)": 292.0}, {"member": "YCp2(tBu) (X = tBu, tert-butyl)", "note": "The DFT code warned of YCp2 in CCSD(T) (large singles), so that method's value is less sure.", "ωB97M-V": 248.4, "PBE0-D3(BJ)": 223.7, "r²SCAN-D4": 215.9, "ωB97M(2)": 240.5, "CCSD(T)": 249.2}, {"member": "YCp2(CF3) (X = CF3, trifluoromethyl)", "note": "The DFT code warned of YCp2 in CCSD(T) (large singles), so that method's value is less sure.", "ωB97M-V": 381.9, "PBE0-D3(BJ)": 338.7, "r²SCAN-D4": 347.3, "ωB97M(2)": 364.6, "CCSD(T)": 370.0}, {"member": "YCp2(vinyl) (X = vinyl, vinyl)", "note": "The DFT code warned of YCp2 in CCSD(T) (large singles), so that method's value is less sure.", "ωB97M-V": 353.3, "PBE0-D3(BJ)": 330.5, "r²SCAN-D4": 323.7, "ωB97M(2)": 342.8, "CCSD(T)": 345.9}, {"member": "YCp2Ph (X = Ph)", "note": "The DFT code warned of YCp2 in CCSD(T) (large singles), so that method's value is less sure.", "ωB97M-V": 353.9, "PBE0-D3(BJ)": 330.5, "r²SCAN-D4": 321.7, "ωB97M(2)": 346.1, "CCSD(T)": 349.6}, {"member": "YCp2(SiH3) (X = SiH3, silyl)", "note": "The DFT code warned of YCp2 in CCSD(T) (large singles), so that method's value is less sure.", "ωB97M-V": 283.5, "PBE0-D3(BJ)": 269.4, "r²SCAN-D4": 256.7, "ωB97M(2)": 269.8, "CCSD(T)": 276.9}, {"member": "YCp2(SiMe3) (X = SiMe3, trimethylsilyl)", "note": "The DFT code warned of YCp2 in CCSD(T) (large singles), so that method's value is less sure.", "ωB97M-V": 259.3, "PBE0-D3(BJ)": 239.3, "r²SCAN-D4": 225.6, "ωB97M(2)": 245.6, "CCSD(T)": 255.6}, {"member": "YCp2F (X = F)", "note": "The DFT code warned of YCp2 in CCSD(T) (large singles), so that method's value is less sure.", "ωB97M-V": 668.1, "PBE0-D3(BJ)": 645.5, "r²SCAN-D4": 659.5, "ωB97M(2)": 653.9, "CCSD(T)": 659.7}, {"member": "YCp2Cl (X = Cl)", "note": "The DFT code warned of YCp2 in CCSD(T) (large singles), so that method's value is less sure.", "ωB97M-V": 544.8, "PBE0-D3(BJ)": 530.0, "r²SCAN-D4": 534.6, "ωB97M(2)": 530.7, "CCSD(T)": 533.0}, {"member": "YCp2Br (X = Br)", "note": "The DFT code warned of YCp2 in CCSD(T) (large singles), so that method's value is less sure.", "ωB97M-V": 474.4, "PBE0-D3(BJ)": 469.6, "r²SCAN-D4": 473.4, "ωB97M(2)": 472.0, "CCSD(T)": 477.8}, {"member": "YCp2I (X = I)", "note": "The DFT code warned of YCp2 in CCSD(T) (large singles), so that method's value is less sure.", "ωB97M-V": 399.5, "PBE0-D3(BJ)": 398.3, "r²SCAN-D4": 395.8, "ωB97M(2)": 401.1, "CCSD(T)": 406.5}, {"member": "YCp2(NCO) (X = NCO, isocyanato)", "note": "The DFT code warned of YCp2 in CCSD(T) (large singles), so that method's value is less sure.", "ωB97M-V": 536.0, "PBE0-D3(BJ)": 523.4, "r²SCAN-D4": 518.5, "ωB97M(2)": 530.4, "CCSD(T)": 533.7}, {"member": "YCp2(NH2) (X = NH2, amido)", "note": "The DFT code warned of YCp2 in CCSD(T) (large singles), so that method's value is less sure.", "ωB97M-V": 427.5, "PBE0-D3(BJ)": 406.8, "r²SCAN-D4": 404.8, "ωB97M(2)": 417.9, "CCSD(T)": 421.3}, {"member": "YCp2(NHMe) (X = NHMe, methylamido)", "note": "The DFT code warned of YCp2 in CCSD(T) (large singles), so that method's value is less sure.", "ωB97M-V": 391.6, "PBE0-D3(BJ)": 371.3, "r²SCAN-D4": 367.7, "ωB97M(2)": 385.0, "CCSD(T)": 391.8}, {"member": "YCp2(NHtBu) (X = NHtBu, tert-butylamido)", "note": "The DFT code warned of YCp2 in CCSD(T) (large singles), so that method's value is less sure.", "ωB97M-V": 393.2, "PBE0-D3(BJ)": 370.9, "r²SCAN-D4": 366.8, "ωB97M(2)": 386.5, "CCSD(T)": 393.4}, {"member": "YCp2(NMe2) (X = NMe2, dimethylamido)", "note": "The DFT code warned of YCp2 in CCSD(T) (large singles), so that method's value is less sure.", "ωB97M-V": 359.0, "PBE0-D3(BJ)": 337.8, "r²SCAN-D4": 332.7, "ωB97M(2)": 353.9, "CCSD(T)": 362.8}, {"member": "YCp2(NEtMe) (X = NEtMe, ethylmethylamido)", "note": "The DFT code warned of YCp2 in CCSD(T) (large singles), so that method's value is less sure.", "ωB97M-V": 355.7, "PBE0-D3(BJ)": 333.9, "r²SCAN-D4": 328.1, "ωB97M(2)": 350.6, "CCSD(T)": 360.5}, {"member": "YCp2(NEt2) (X = NEt2, diethylamido)", "note": "The DFT code warned of YCp2 in CCSD(T) (large singles), so that method's value is less sure.", "ωB97M-V": 354.3, "PBE0-D3(BJ)": 332.5, "r²SCAN-D4": 325.1, "ωB97M(2)": 346.3, "CCSD(T)": 355.9}, {"member": "YCp2(NiPr2) (X = NiPr2, diisopropylamido)", "note": "The DFT code warned of YCp2 in CCSD(T) (large singles), so that method's value is less sure.", "ωB97M-V": 363.2, "PBE0-D3(BJ)": 339.7, "r²SCAN-D4": 331.0, "ωB97M(2)": 354.0, "CCSD(T)": 362.8}, {"member": "YCp2(hmds) (X = hmds, bis(trimethylsilyl)amido)", "ωB97M-V": 480.7, "PBE0-D3(BJ)": 456.8, "r²SCAN-D4": 446.7, "ωB97M(2)": 472.5}, {"member": "YCp2(OH) (X = OH, hydroxo)", "note": "The DFT code warned of YCp2 in CCSD(T) (large singles), so that method's value is less sure.", "ωB97M-V": 535.4, "PBE0-D3(BJ)": 511.5, "r²SCAN-D4": 517.2, "ωB97M(2)": 525.5, "CCSD(T)": 530.4}, {"member": "YCp2(OMe) (X = OMe, methoxo)", "note": "The DFT code warned of YCp2 in CCSD(T) (large singles), so that method's value is less sure.", "ωB97M-V": 479.9, "PBE0-D3(BJ)": 455.9, "r²SCAN-D4": 457.1, "ωB97M(2)": 474.3, "CCSD(T)": 484.1}, {"member": "YCp2(OEt) (X = OEt, ethoxo)", "note": "The DFT code warned of YCp2 in CCSD(T) (large singles), so that method's value is less sure.", "ωB97M-V": 481.3, "PBE0-D3(BJ)": 456.8, "r²SCAN-D4": 457.5, "ωB97M(2)": 476.6, "CCSD(T)": 487.6}, {"member": "YCp2(OiPr) (X = OiPr, isopropoxo)", "note": "The DFT code warned of YCp2 in CCSD(T) (large singles), so that method's value is less sure.", "ωB97M-V": 491.5, "PBE0-D3(BJ)": 466.8, "r²SCAN-D4": 466.8, "ωB97M(2)": 485.7, "CCSD(T)": 495.9}, {"member": "YCp2(OtBu) (X = OtBu, tert-butoxo)", "note": "The DFT code warned of YCp2 in CCSD(T) (large singles), so that method's value is less sure.", "ωB97M-V": 494.9, "PBE0-D3(BJ)": 469.6, "r²SCAN-D4": 469.4, "ωB97M(2)": 489.2, "CCSD(T)": 499.6}, {"member": "YCp2(OSiMe3) (X = OSiMe3, trimethylsiloxo)", "note": "The DFT code warned of YCp2 in CCSD(T) (large singles), so that method's value is less sure.", "ωB97M-V": 563.2, "PBE0-D3(BJ)": 538.5, "r²SCAN-D4": 537.1, "ωB97M(2)": 557.7, "CCSD(T)": 568.6}, {"member": "YCp2(SH) (X = SH, sulfanyl)", "note": "The DFT code warned of YCp2 in CCSD(T) (large singles), so that method's value is less sure.", "ωB97M-V": 423.3, "PBE0-D3(BJ)": 411.4, "r²SCAN-D4": 410.5, "ωB97M(2)": 413.2, "CCSD(T)": 416.4}, {"member": "YCp2(SMe) (X = SMe, methanethiolato)", "note": "The DFT code warned of YCp2 in CCSD(T) (large singles), so that method's value is less sure.", "ωB97M-V": 387.4, "PBE0-D3(BJ)": 374.5, "r²SCAN-D4": 372.8, "ωB97M(2)": 379.2, "CCSD(T)": 385.0}], "agreement": {"margin": 4.0, "all methods": {"on_each_member's_sign": {"agree": 34, "disagree": 0}, "on_each_pair's_order": {"agree": 526, "disagree": 8, "too_close_to_tell": 27}}, "PBE0-D3(BJ) against ωB97M-V": {"on_each_member's_sign": {"agree": 34, "disagree": 0}, "on_each_pair's_order": {"agree": 531, "disagree": 5, "too_close_to_tell": 25}, "mean_difference": -20.5, "mean_absolute_difference_as_percent_of_the_mean_size": 5.1, "mean_absolute_difference_in_changes_between_members_as_percent_of_their_mean_size": 5.8}, "r²SCAN-D4 against ωB97M-V": {"on_each_member's_sign": {"agree": 34, "disagree": 0}, "on_each_pair's_order": {"agree": 531, "disagree": 8, "too_close_to_tell": 22}, "mean_difference": -23.8, "mean_absolute_difference_as_percent_of_the_mean_size": 5.9, "mean_absolute_difference_in_changes_between_members_as_percent_of_their_mean_size": 8.0}, "ωB97M(2) against ωB97M-V": {"on_each_member's_sign": {"agree": 34, "disagree": 0}, "on_each_pair's_order": {"agree": 538, "disagree": 0, "too_close_to_tell": 23}, "mean_difference": -8.59, "mean_absolute_difference_as_percent_of_the_mean_size": 2.2, "mean_absolute_difference_in_changes_between_members_as_percent_of_their_mean_size": 3.8}, "CCSD(T) against ωB97M-V": {"on_each_member's_sign": {"agree": 33, "disagree": 0}, "on_each_pair's_order": {"agree": 508, "disagree": 0, "too_close_to_tell": 20}, "mean_difference": -1.93, "mean_absolute_difference_as_percent_of_the_mean_size": 1.2, "mean_absolute_difference_in_changes_between_members_as_percent_of_their_mean_size": 5.3}}}, {"quantity": "the length of the bond that breaks, in Å", "methods_and_checks": ["Relaxed in PBE0-D3(BJ), in the DFT code. On 33 measured gas-phase bond lengths, PBE0-D3(BJ) is off by a mean of 0.009 Å (0.5%), and passes the marks that were set beforehand."], "members": [{"member": "YCp2H (X = H)", "PBE0-D3(BJ)": 2.005}, {"member": "YCp2Me (X = Me)", "PBE0-D3(BJ)": 2.376}, {"member": "YCp2Et (X = Et)", "PBE0-D3(BJ)": 2.356}, {"member": "YCp2(nPr) (X = nPr, propyl)", "PBE0-D3(BJ)": 2.359}, {"member": "YCp2(iPr) (X = iPr, isopropyl)", "PBE0-D3(BJ)": 2.368}, {"member": "YCp2(iBu) (X = iBu, isobutyl)", "PBE0-D3(BJ)": 2.367}, {"member": "YCp2(tBu) (X = tBu, tert-butyl)", "PBE0-D3(BJ)": 2.396}, {"member": "YCp2(CF3) (X = CF3, trifluoromethyl)", "PBE0-D3(BJ)": 2.413}, {"member": "YCp2(vinyl) (X = vinyl, vinyl)", "PBE0-D3(BJ)": 2.321}, {"member": "YCp2Ph (X = Ph)", "PBE0-D3(BJ)": 2.326}, {"member": "YCp2(SiH3) (X = SiH3, silyl)", "PBE0-D3(BJ)": 2.911}, {"member": "YCp2(SiMe3) (X = SiMe3, trimethylsilyl)", "PBE0-D3(BJ)": 2.922}, {"member": "YCp2F (X = F)", "PBE0-D3(BJ)": 2.009}, {"member": "YCp2Cl (X = Cl)", "PBE0-D3(BJ)": 2.498}, {"member": "YCp2Br (X = Br)", "PBE0-D3(BJ)": 2.66}, {"member": "YCp2I (X = I)", "PBE0-D3(BJ)": 2.894}, {"member": "YCp2(NCO) (X = NCO, isocyanato)", "PBE0-D3(BJ)": 2.186}, {"member": "YCp2(NH2) (X = NH2, amido)", "PBE0-D3(BJ)": 2.149}, {"member": "YCp2(NHMe) (X = NHMe, methylamido)", "PBE0-D3(BJ)": 2.149}, {"member": "YCp2(NHtBu) (X = NHtBu, tert-butylamido)", "PBE0-D3(BJ)": 2.156}, {"member": "YCp2(NMe2) (X = NMe2, dimethylamido)", "PBE0-D3(BJ)": 2.178}, {"member": "YCp2(NEtMe) (X = NEtMe, ethylmethylamido)", "PBE0-D3(BJ)": 2.18}, {"member": "YCp2(NEt2) (X = NEt2, diethylamido)", "PBE0-D3(BJ)": 2.178}, {"member": "YCp2(NiPr2) (X = NiPr2, diisopropylamido)", "PBE0-D3(BJ)": 2.183}, {"member": "YCp2(hmds) (X = hmds, bis(trimethylsilyl)amido)", "PBE0-D3(BJ)": 2.213}, {"member": "YCp2(OH) (X = OH, hydroxo)", "PBE0-D3(BJ)": 2.019}, {"member": "YCp2(OMe) (X = OMe, methoxo)", "PBE0-D3(BJ)": 2.014}, {"member": "YCp2(OEt) (X = OEt, ethoxo)", "PBE0-D3(BJ)": 2.015}, {"member": "YCp2(OiPr) (X = OiPr, isopropoxo)", "PBE0-D3(BJ)": 2.014}, {"member": "YCp2(OtBu) (X = OtBu, tert-butoxo)", "PBE0-D3(BJ)": 2.013}, {"member": "YCp2(OSiMe3) (X = OSiMe3, trimethylsiloxo)", "PBE0-D3(BJ)": 2.046}, {"member": "YCp2(SH) (X = SH, sulfanyl)", "PBE0-D3(BJ)": 2.593}, {"member": "YCp2(SMe) (X = SMe, methanethiolato)", "PBE0-D3(BJ)": 2.574}]}]}